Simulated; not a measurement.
{"step": "SiH3CH3* → SiH2CH3* + H*", "covered_by": "Cl*, 14 in the cell, or 8.9 a nm²", "face": "IrSi(011)", "about": "Part of a network of reactions for the thermal atomic layer deposition of IrSi on itself. The slab was cut from the crystal at rev-vdW-DF2's lattice (a = 5.556, b = 3.295, c = 6.265 Å), and is 7.4 Å thick, with its lowest 50% of atoms held and Si outermost. In rev-vdW-DF2 it had the lowest surface energy, by only 1 to 3%, of 38 endings of 9 low-index faces that aren't polar, each in its smallest cell, at chemical potentials midway between those of the film's equilibria with its two neighbouring solids. In rev-vdW-DF2's tests of this slab with Cl, CO and an adatom, a finer k-mesh than the energies' moved an energy of adsorption by up to 0.03 eV (1.6%), and more held layers by 0.07 eV (4.1%), where the percentages are of those energies' mean size.", "method": "Plane-wave PAW DFT in our DFT code. rev-vdW-DF2 made the structures and vibrations, from starts that learned potentials proposed, and r²SCAN+rVV10, optB88-vdW and RPBE are single points on those structures. optB88-vdW is close kin to rev-vdW-DF2, so their agreement shows little. RPBE has no dispersion, so it binds large fragments too weakly, to the slab and to each other. A star marks what is adsorbed. Energies are electronic, with no zero-point energy unless they say so. PET-MAD ran with D3 dispersion. The slab is Ir48Si48, with its lowest 48 atoms held, in a cell of 1.57 nm² by 25 Å, with a dipole correction. Its k-mesh is 2×2 shifted for structures and 2×2 shifted for energies, which are extrapolated from a Gaussian smearing of 0.2 eV. Each energy had a search for lower electronic states. rev-vdW-DF2's also tested for a magnet, and the other methods have spin only where it found one. In a bond or a structure the slab's atoms are marked (s) and the layer's (l), and z is from the slab's highest atom under the layer alone. Atoms count as bonded within 1.22 times the sum of their covalent radii plus 0.1 Å, and hollows of different stacking aren't told apart. Wavenumbers are with the slab held still, so by the reduced mass the stretch of a bond to one of its atoms is too low, by up to about half where that atom is much the lighter. The layer is held still too, so the stretch of a heavy atom's bond to one of its light atoms can be several times too low. The layer's copies are spectators, and whatever the equation names is added to them. Every structure has that same count, which stay whole on the slab but are arranged anew, and its energy is taken against the layer alone, as its own search arranged it, which needn't be the lowest way. What is added can squeeze the spectators into the rest of a small cell, which can cost more than on a wide face at this coverage. Only a metal atom that is added, bare or in a complex, may bond to spectators, and not if one of its ligands is their like. Any other bond to one counts as another species, and so as another step. Whether such a layer would form, or last at a process's temperature, isn't tested here. Each reactant and product is at its lowest found, in a cell of its own with the whole layer. But SiH3CH3* was sought by landing the free molecule, so a lower form may lie behind a barrier. A path may pass through such a form, and the values still count from the given one.", "the_layer_alone_in_rev-vdW-DF2": {"copies_by_their_bonds": {"Cl to 1 Si": 8, "Cl to 2 Ir": 6}}, "search": "The learned potential PET-MAD began 18 scans and 40 guesses with the bonds half made, tried tops in 64 further arrangements of the spectators, and refined the lowest. DFT tried 1 of its lowest paths, and a lower one may exist. Moves between sites, of the spectators too, are taken to be faster than the step.", "known_errors": ["Against 15 barriers of small molecules on Ru, Rh, Ir and NiAl, derived from measurements (three are those of functionals that match molecular beams, one of them RPBE), the mean absolute error was 0.41 eV (46% of the mean size) in rev-vdW-DF2, 0.50 (55%) in r²SCAN+rVV10, 0.35 (39%) in optB88-vdW and 0.16 (18%) in RPBE. On average rev-vdW-DF2 put the 7 from the gas 0.56 eV (77%) too low, the 5 splittings on the surface 0.29 eV (31%) too low and the 3 recombinations 0.28 eV (22%) too high. In rev-vdW-DF2, 29 differences between them of over 0.2 eV (0.87 on average) were 58% off, and 86% had the right sign. So rev-vdW-DF2 missed our pass mark (0.2 eV and 25%, with differences under 50% off and 85% right in sign). RPBE met it. Trends between faces are barely tested. No measured case had a halogen, a precursor or a large ligand, or was on Mo or a silicide.", "That check is of clean faces. Among spectators only two values were checked, water's binding among O on Ru and CO's barrier to burning among O on Rh (with 0.44 of a layer, against the measured 0.5), and the mean absolute error was 0.18 eV (20% of the mean size) in rev-vdW-DF2, 0.33 (37%) in r²SCAN+rVV10, 0.18 (21%) in optB88-vdW and 0.27 (30%) in RPBE. These are too few for a pass.", "A lower arrangement may exist. A fragment that is no step's reactant has seldom had such a start.", "Of 161 random states and tops on covered faces, a search twice as long from another seed found one lower by over 0.1 eV for 29 (18%), by 1.12 eV at most, and only a higher one for 25. It found one for 1 of the 2 that had none.", "In 14 random cases with no spin in the narrower cells, VASP's r²SCAN+rVV10 gave the saddles' heights over their two ends within 0.008 eV of this program's on average (1.0% of their mean size), and 0.04 eV at worst."], "outcome": "On the lowest proposed path DFT found no saddle, and its start relaxed straight to the products. The top is no stationary point: DFT relaxed it with its reacting coordinates held where PET-MAD's path was highest, and with springs on any other bond within the adsorbate that was about to part.", "reaction_energy_eV": {"covered": {"rev-vdW-DF2": -1.42, "r²SCAN+rVV10": -1.94, "optB88-vdW": -0.98, "RPBE": -0.35, "range": "1.59 eV, 136% of their mean size (0.96 eV without RPBE)", "signs": "agree"}, "clean": {"rev-vdW-DF2": -1.56, "r²SCAN+rVV10": -1.88, "optB88-vdW": -1.32, "RPBE": -1.27}}, "in_rev-vdW-DF2": {"apart": {"SiH3CH3*": "it lies clear of the slab", "SiH2CH3*": "Si to 2 Ir and 1 Si; H to 1 Ir", "H*": "H to 1 Ir"}, "along_the_path": {"top": {"eV_against_the_top_on_the_structures_mesh": 0.0, "parting_Si5–H7_Å": 1.77, "bonded": "Si to 2 Ir; H to 1 Ir; H to 1 Ir and 1 Si"}, "after": {"eV_against_the_top_on_the_structures_mesh": -0.4, "parting_Si5–H7_Å": 2.06, "bonded": "Si to 2 Ir and 1 Si; H to 1 Ir (×2)"}}, "at_the_top": {"bonds_to_the_slab_Å": {"Si5–Ir(s)": [2.36, 2.55], "H7–Ir(s)": [1.63], "H8–Ir(s)": [1.64], "H8–Si(s)": [1.8]}, "own_bonds_Å": {"C1–H2": 1.1, "C1–H3": 1.09, "C1–H4": 1.1, "C1–Si5": 1.87, "Si5–H6": 1.49, "Si5–H7": 1.77}, "bader_charge_e": 0.49, "bader_charges_e": {"C1": -0.73, "H2": 0.05, "H3": 0.05, "H4": 0.05, "Si5": 2.19, "H6": -0.64, "H7": -0.24, "H8": -0.23}, "work_function_eV": {"the_layer_alone": 5.97, "with_it": 5.63}, "wavenumbers_cm-1": "187i 124 166 200 220 246 315 388 656 694 739 769 890 903 1056 1219 1386 1391 1946 1956 2138 2959 3033 3079", "to_the_nearest_spectators_Å": ["H7–Cl(l) 2.54", "H8–Cl(l) 2.57", "H3–Cl(l) 2.74"], "structure_Å": "C1 0.00 0.00 2.83; H2 -0.93 0.17 3.39; H3 0.57 0.93 2.79; H4 0.59 -0.78 3.33; Si5 -0.48 -0.67 1.15; H6 -1.04 -2.04 1.36; H7 1.23 -0.47 0.74; H8 -2.72 0.80 0.35; Ir(s) 1.10 -0.78 -0.85; Ir(s) -1.54 0.35 -0.69; Si(s) -3.57 -0.78 0.32; Cl(l) 3.40 -0.37 2.06; Cl(l) -4.65 2.41 0.90; Cl(l) 1.63 2.71 1.00"}}, "notes": ["On the clean face, the saddle's mode hardly changes the reacting Si–H distance, so it's mainly another motion, such as a turn, a slide or an approach to the slab.", "The two faces' tops are bound in unlike ways, so their difference includes a change of path.", "Where a top lies below the reactants or the products, the barrier is only the rise to the higher of those.", "In RPBE the reactant lies above the free molecule at this structure, so barriers and rates from that state mean little there."], "doubts": ["The barrier to getting through the layer from the gas has no estimate here, and may be what limits this step.", "Some of these results are doubtful; see the notes after them."], "notes_on_the_results": {"doubts": ["On PET-MAD 8 of 40 starts of SiH3CH3* on the clean face broke up, so it may split as it lands. Its state is only the lowest that stayed whole.", "The top, with the layer, moves an atom of the slab by about 0.99 Å, so it doesn't simply lie on the face as that was cut."]}, "run_times": ["a search for a fragment's layers with the learned potential PET-MAD (120 atoms): 4,595 s on 16 vCPUs (AMD EPYC).", "anneals by molecular dynamics, and relaxations with a learned potential, and not DFT (110 atoms): 106 s on one shared H100.", "relaxations with a learned potential, and not DFT (110 atoms): 1 s on one shared H100.", "rev-vdW-DF2 relaxation of a slab in our DFT code, 5 runs (110 atoms): 137 to 400 s each on 16 vCPUs (AMD EPYC, Intel Xeon).", "rev-vdW-DF2 single point on a slab in our DFT code, with a search for lower electronic states, 4 runs (110 to 118 atoms): 48 to 971 s each on 16 vCPUs (AMD EPYC, Intel Xeon).", "a search for a fragment's poses with the learned potential PET-MAD (104 atoms): 305 s on 16 vCPUs (AMD EPYC).", "a search for a step's saddles with the learned potential PET-MAD, 2 runs (104 to 118 atoms): 1,426 to 2,357 s each on 16 vCPUs (AMD EPYC, Intel Xeon).", "a search for a fragment's poses among spectators with the learned potential PET-MAD (118 atoms): 945 s on 16 vCPUs (AMD EPYC).", "rev-vdW-DF2 search for a saddle and its ends in our DFT code, with the learned potential PET-MAD choosing the steps (118 atoms): 892 s on 16 vCPUs (AMD EPYC).", "r²SCAN+rVV10 single point on a slab in our DFT code, with a search for lower electronic states, 2 runs (110 to 118 atoms): 424 to 606 s each on 16 vCPUs (Intel Xeon).", "optB88-vdW single point on a slab in our DFT code, with a search for lower electronic states, 2 runs (110 to 118 atoms): 41 to 131 s each on 16 vCPUs (AMD EPYC, Intel Xeon).", "RPBE single point on a slab in our DFT code, with a search for lower electronic states, 2 runs (110 to 118 atoms): 31 to 73 s each on 16 vCPUs (AMD EPYC, Intel Xeon).", "rev-vdW-DF2 force constants of an adsorbate by finite differences in our DFT code, 2 runs (118 atoms): 481 to 1,234 s each on 16 vCPUs (AMD EPYC, Intel Xeon)."]}